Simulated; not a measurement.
{"formula": "ZnCoCm2O6", "space_group": "R-3", "property": "effective masses", "method": {"name": "r²SCAN+U without spin–orbit coupling or phonons, as the bare bands' conductivity masses, averaged over each edge's carriers at 300 K", "program": "The DFT code and BoltzTraP2 26.3.1"}, "notes": ["A carrier's mass is the harmonic mean over directions.", "The distance to the next band is the least at one k-point, among the states within 0.1 eV of the edge.", "The moments are held in their order, which a real crystal may have lost at 300 K. Another order, even of nearly the same energy, can halve or double a heavy mass.", "These masses can depend strongly on the U, and with the same U two codes differed by a quarter in one of our tests. Real carriers in such a crystal may hop as small polarons, which are left out.", "In reality an actinide's 5f bands are much changed by spin–orbit coupling and by correlation, which are left out, so the figures for any edge that is made of them are only a rough guide.", "The remaining notes are on the crystal's structure and ground state.", "Nearly all the compounds of Cm from which the hull is built are copies of like elements' compounds, so a missing competing phase is likelier than usual.", "In our tests on oxides, the gap in r²SCAN with a U missed measured ones by 0.5 eV on average, and was about as often too wide as too narrow.", "With spin–orbit coupling a gap in r²SCAN+U is usually too narrow, so it needn't be nearer the real one than the gap without.", "r²SCAN+U can choose the wrong magnetic order, or give one to a crystal that really has none."], "caution": "Some of these results are doubtful; see the notes after them.", "structure": {"cell": {"a": 5.507, "c": 12.837}, "sites": [["Zn", "3a", 0, 0, 0], ["Co", "3b", 0, 0, 0.5], ["Cm", "6c", 0, 0, 0.2536], ["O", "18f", 0.0193, 0.4315, 0.2491]], "relaxed_in": "r²SCAN+U (U = 2.3 eV on Co)", "starting_structure": "a guess, made by putting other elements into another crystal's structure, with its cell estimated from like compounds, by learned potentials and a fit to DFT's volumes"}, "values": {"electron_mass_mₑ": 2.0, "electron_masses_by_direction_mₑ": {"in the ab plane": 1.8, "along c": 2.7}, "electron_density_of_states_mass_mₑ": 4.0, "effective_density_of_conduction_states_at_300_K_per_cm3": 2e+20, "distance_to_the_next_conduction_band_of_its_spin_eV": 0.2, "hole_mass_mₑ": 8.3, "hole_masses_by_direction_mₑ": {"in the ab plane": 6.7, "along c": 16}, "hole_density_of_states_mass_mₑ": 19, "effective_density_of_valence_states_at_300_K_per_cm3": 2.1e+21, "distance_to_the_next_valence_band_of_its_spin_eV": 0.0}, "ground_state": {"method": "r²SCAN+U", "program": "dft", "energy_above_hull_meV_per_atom": 78, "magnetic_order": "antiferromagnetic"}, "notes_on_the_results": {"notes": ["The gap of these bands, 1.48 eV, is well under HSE06's, 2.67, so their edges may be other states than the real ones, or have other shapes.", "The magnetic cell is twice as large as the crystal's primitive cell. That folds the bands, so the next band can be the same one, brought from another wavevector.", "The remaining notes are on the crystal's structure and ground state.", "One compound that might be among its lowest competing phases, Co₃Cm₄O₁₀ (structure by analogy, space group P2_1/c, with 68 atoms in its primitive cell), went uncalculated, so the energy above the hull may be too low."], "on_the_method": {"known_error": "We have no test on magnets or on bands as narrow as its holes', whose masses depend strongly on the functional and the U, and whose real carriers often hop as small polarons."}}, "run_times": {"this_property": ["r²SCAN+U single point with band energies, 6 runs (20 atoms, 200 k-points, spin-polarised): from 52 s (bands at 46 k-points) to 2.8 min (bands at 292 k-points) on 16 vCPUs (Intel Xeon), summing to 11 min.", "BoltzTraP2, band interpolation and Boltzmann transport (20 atoms, 22 bands, 507 irreducible k-points): 9 s on 4 vCPUs (AMD EPYC).", "Together these used 2.9 vCPU-hours."]}}